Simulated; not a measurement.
{"formula": "TiN", "space_group": "Fm-3m", "property": "the optical frequencies, with the atoms that move in each", "method": {"name": "lattice dynamics at Γ, starting from the crystal as relaxed in RPBE", "program": "our DFT code", "run_in": "RPBE", "as_run": ["Our DFT code calculated the vibrations at Γ by perturbation theory in RPBE, for the relaxed crystal."], "in_general": "The harmonic frequencies at the zone centre of the primitive cell are calculated in the ground state's own method and magnetic order, for a metal or an insulator. They leave out the longitudinal shift, anharmonicity and the rest of the zone, so they can't show that a crystal is stable. Against 15 or more crystals' measurements, r²SCAN's and HSE06's highest frequency was typically 2 or 3% off, more if soft. Our DFT code gives the force constants, or VASP the forces on displaced atoms, from which our own scripts take them. The scripts impose the crystal's symmetry and the acoustic sum rule, and find the modes."}, "notes": ["Our DFT code calculated the vibrations at Γ by perturbation theory in RPBE, for the relaxed crystal."], "values": {"lowest_optical_vibration_at_Γ_in_cm⁻¹": 488, "highest_vibration_at_Γ_without_the_longitudinal_shift_in_cm⁻¹": 488}, "structure": {"cell": {"a": 4.274}, "sites": [["Ti", "4a", 0, 0, 0], ["N", "4b", 0.5, 0.5, 0.5]], "relaxed_in": "RPBE", "starting_structure": "a measured one from the Crystallography Open Database"}, "notes_on_the_results": {"notes": ["Optical vibrations at Γ in cm⁻¹: 488 (×3). Its kinetic energy is 77% N and 23% Ti.", "Each element's frequency in cm⁻¹, if one of its atoms moved in every primitive cell, all in step, with the other atoms held, as a root mean square over sites and directions: Ti 232 and N 429. That leaves out the forces between an atom and its own copies, the nearest 3.0 Å away, so an atom that moved alone could be far faster. The root mean square of all the frequencies at Γ, with the three acoustic ones as zero, is 345 cm⁻¹."]}, "run_times": {"this_calculation": ["Our DFT code, RPBE DFPT Γ-point phonons with their ground state (2 atoms, 22×22×22 k-mesh): 24 s on 4 vCPUs (Intel Xeon)."]}}